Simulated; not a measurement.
{"formula": "Tl3Ca2PaS6", "space_group": "C2/m", "property": "spin–orbit splittings at the band edges", "method": {"name": "r²SCAN with spin–orbit coupling", "program": "our DFT code", "known_error": "In our tests on 11 semiconductors with no atom heavier than tellurium, r²SCAN's split-off energies were typically 5% under the measured ones (in Carrier and Wei, arXiv:cond-mat/0403409), while its gaps are usually too narrow, and its spin splittings have had only one test against measurement (Sakano et al., arXiv:1205.3005)."}, "notes": ["The bands, and so the gap, were made self-consistent with spin–orbit coupling, with no atom moved.", "The crystal has an inversion, which with time reversal keeps every level twofold, so no band's spins are split.", "Coordinates of k are in the reciprocal axes of the conventional cell.", "The remaining notes are on the crystal's structure and ground state.", "Few compounds of Pa have been made, so a missing competing phase is likelier than usual.", "The gap in r²SCAN+rVV10 is typically 20 to 30% too narrow, by our tests.", "With spin–orbit coupling a gap in r²SCAN+rVV10 is usually too narrow, so it needn't be nearer the real one than the gap without."], "structure": {"cell": {"a": 7.016, "b": 12.118, "c": 7.759, "beta": 107.28}, "sites": [["Tl", "2a", 0, 0, 0], ["Tl", "4g", 0, 0.3296, 0], ["Ca", "4h", 0, 0.1661, 0.5], ["Pa", "2d", 0, 0.5, 0.5], ["S", "4i", 0.2562, 0, 0.7069], ["S", "8j", 0.2232, 0.3437, 0.7]], "relaxed_in": "r²SCAN+rVV10", "starting_structure": "a calculated one from the Alexandria database"}, "values": {"r²SCAN_gap_without_the_coupling_eV": 1.77, "r²SCAN_gap_with_the_coupling_eV": 1.64, "valence_top_at": "zone-boundary point k = (0, 0, 0.5)", "conduction_bottom_at": "Γ", "valence_spin_splitting_meV": 0, "valence_spin_splitting_coefficient_α_eV_Å": 0, "conduction_spin_splitting_meV": 0, "conduction_spin_splitting_coefficient_α_eV_Å": 0}, "ground_state": {"method": "r²SCAN+rVV10", "program": "our DFT code", "energy_above_hull_meV_per_atom": 0, "magnetic_order": "none"}, "repeats": [{"of": "a study of the band edges with spin–orbit coupling", "report": ["VASP calculated the crystal again in r²SCAN with spin–orbit coupling, self-consistently and with no atom moved. VASP's levels were taken at the k-points of our DFT code's edges. The bands without the coupling are our DFT code's.", "Band gap with the coupling: 1.60 eV, indirect, from the zone-boundary point k = (0, 0, 0.5) to Γ. At the valence edge's k-point the direct gap is under 1 meV wider. Here k is in the reciprocal axes of the conventional cell.", "Without the coupling, neither edge is a threefold level that lies clear of the other bands, so no split-off energy is given.", "The crystal has an inversion, which with time reversal keeps every level twofold, so no band's spins are split."]}], "notes_on_the_results": {"notes": ["Without the coupling, neither edge is a threefold level that lies clear of the other bands, so no split-off energy is given."]}, "run_times": {"this_property": ["Our DFT code, r²SCAN single point, 2 runs (12 atoms): 12 s (135 k-points) and 14 s (30 k-points) on 4 vCPUs.", "Our DFT code, r²SCAN single point with band energies (12 atoms, 30 k-points, bands at 77 k-points): 9 s on 16 vCPUs (AMD EPYC).", "Our DFT code, r²SCAN single point with band energies (12 atoms, 30 k-points, bands at 39 k-points): 11 s on 4 vCPUs (AMD EPYC).", "Our DFT code, r²SCAN+SOC single point with band energies (12 atoms, 30 k-points, with a search for the band edges over many further k-points): 13 s on 16 vCPUs (AMD EPYC).", "Together these used 8.3 vCPU-minutes."]}}